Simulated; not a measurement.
{"formula": "Cu2PdAsSe4", "space_group": "I-4", "property": "Bader charges", "method": {"name": "r²SCAN, with Bader's analysis of the density", "program": "our DFT code", "known_error": "In our tests on over 100 crystals, our DFT code's and VASP's mean charges of an element differed by 0.01 e in the median, and by about 0.3 e at most, in perchlorates, where our DFT code's match a calculation with all the electrons."}, "notes": ["A Bader charge is not an oxidation state: in a salt it's usually smaller, and in an alloy it also counts how the atoms share the space.", "Our own script averages the atoms' charges, and gives any maximum of the density on a bond between two like atoms of a non-metal or metalloid to those atoms.", "Electrons between the atoms, as in an electride, count as an atom's unless the density has a maximum there."], "values": {"mean_charges_e": {"Cu": 0.45, "Pd": 0.11, "As": 0.53, "Se": -0.39}, "mean_basin_volumes_Å3": {"Cu": 14.9, "Pd": 21.6, "As": 20.6, "Se": 26.2}}, "structure": {"cell": {"a": 5.522, "c": 11.59}, "sites": [["Cu", "2a", 0, 0, 0], ["Cu", "2c", 0, 0.5, 0.25], ["Pd", "2b", 0, 0, 0.5], ["As", "2d", 0, 0.5, 0.75], ["Se", "8g", 0.2372, 0.2519, 0.1238]], "relaxed_in": "r²SCAN", "starting_structure": "a calculated one from the Alexandria database"}, "ground_state": {"method": "r²SCAN", "program": "our DFT code", "energy_above_hull_meV_per_atom": 123, "magnetic_order": "none"}, "run_times": {"this_property": ["Our DFT code, r²SCAN single point with Bader charges (8 atoms, 600 k-points): 83 s on 4 vCPUs (Intel Xeon)."]}}